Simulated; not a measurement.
{"material": "amorphous SiO₂/largely crystalline HfO₂ with an oxide layer of 75% Ge and 25% Pr", "family": "dipole layers between amorphous silica and largely crystalline hafnia", "design": {"dopant": "Ge", "codopant": "Pr", "share": 25}, "added_cations_1e14_per_cm2": {"Ge": 5.44, "Pr": 1.81}, "method": "Learned potentials made this structure. NEP89 quenched the two films, and PET-MAD relaxed them, and then, with every mass set to 25 u, melted the middle of the stack at 5000 K, held it at 3200 K for 4.5 ps, cooled it to 1400 K in 9 ps and then to 100 K, and relaxed it. r²SCAN in our DFT code at 500 eV (PAW, Γ point, dipole correction) then relaxed it for up to 12 steps, towards 0.12 eV/Å. Atoms tagged 0 stayed where the potentials put them, and those tagged 2 moved as one body. The undoped stacks' and crystalline oxides' values were calculated beforehand in our DFT code, with the same PAW files. A threshold shift is the vacuum step of a blank, which is the same stack with a layer of HfO₂, less this stack's. The learned potential is poor for open 4f shells, so it melted La in place of Pr, and only the DFT relaxation tells the two apart. There Pr is trivalent, with its 4f electrons held in the core, so their levels are left out of the gap.", "check_against_measurements": "This method missed its check: for six elements, differences between mean shifts were 0.32 V off, where 0.25 was allowed and predicting no change gives 0.44. That supports a large change's direction, and not its size. The other quantities are unchecked. No measured shift was compared for Ge. No measured shift was compared for Pr.", "limits": "There is no silicon channel, gate metal or fixed charge, and the layer was put at the interface by hand. The potentials have no explicit long-range electrostatics. PET-MAD's energies favour large dipoles more than r²SCAN's do, so it probably exaggerates differences between layers. The slab's free faces can set its gap. The melt's height is fixed by an assumed volume for each oxide, which the added thickness mostly repeats.", "note": "This is one small glass. Its step scatters from glass to glass by 0.6 to 1.2 V, depending on the layer, so only the mean of many is a prediction. A state's shares are as our DFT code divides it among the atoms, and another division would give other shares.", "caution": "Some of these results are doubtful; see the notes after them.", "zero_of_the_shifts": "The blank only adds HfO₂ to HfO₂, which should shift nothing, yet its vacuum step lies 0.26 ± 0.05 V from that of the stack with no layer, for an unknown cause. So the zero of these shifts is unsure by about that much, and those from the blank were mostly more negative than the measured ones. This layer's mean shift is negative from the blank and positive from the stack with no layer, so the calculation doesn't show which way it moves a threshold.", "threshold_shift_of_all_cells_V": {"mean": -0.194, "standard_error": 0.071, "cells": 126, "mean_from_the_stack_with_no_layer": 0.079}, "r2SCAN": {"vacuum_step_hafnia_less_silica_eV": -1.665, "slab_gap_eV": 3.796, "highest_filled_state_shares": {"O": 0.94, "Si": 0.0, "Hf": 0.05, "Pr": 0.0, "Ge": 0.01}, "lowest_empty_state_shares": {"O": 0.58, "Si": 0.03, "Hf": 0.09, "Pr": 0.04, "Ge": 0.26}, "threshold_shift_V": -0.112, "largest_force_left_eV_per_angstrom": 0.099, "dopants": {"Ge": {"effective_coordination_number": 4.08, "oxygen_bond_angstrom": 1.769, "share_of_its_oxygens_on_Si": 0.32, "share_of_its_oxygens_on_Hf": 0.68}, "Pr": {"effective_coordination_number": 5.19, "oxygen_bond_angstrom": 2.426, "share_of_its_oxygens_on_Si": 0.42, "share_of_its_oxygens_on_Hf": 0.58}}, "Si_O_Si_bridges": 40, "oxygens_on_one_Si": 16, "O_O_bonds": 0}, "structure_from_the_learned_potentials": {"cell_angstrom": [10.5, 10.5, 30.0], "elements": "O O Si O Si Si Si O O O O Si O O O O O O O Si O Si O Si O Si Si O O Si O Si O O O O O Si O O Si O Si Si O O Si O O O O Si Si O O O Si O Si O O O O O O O O Si O Si Si O O O O O Hf O O Hf Hf Hf O O Hf O O O O O Hf O O Hf Hf Hf Hf O O O O O Hf O Hf O O O Hf O O O O O O O Hf Hf Hf Hf Hf O Hf Hf O O O O O O Hf O O Hf O O O Hf O O Hf O O O Pr O O Ge O O O O O Ge O O Ge Ge O O O O Ge Pr O O Ge", "tags": "10101110010010010110101010010010010000111011101000000100111001110110001011212111111121122221121212111121122121122222111111212111111121111221111111111111111111111111111", "positions_angstrom": [[3.592, 1.286, 10.224], [4.858, 1.587, 7.858], [4.991, 6.899, 9.749], [4.294, 5.002, 6.936], [0.858, 3.14, 11.331], [4.295, 0.784, 14.344], [5.061, 8.357, 13.948], [9.667, 4.363, 6.341], [8.791, 8.791, 8.484], [0.0, 3.823, 10.099], [9.619, 6.216, 8.004], [8.195, 3.984, 6.962], [4.227, 5.99, 10.859], [8.882, 0.385, 5.39], [7.023, 5.058, 6.605], [8.39, 5.464, 10.611], [2.601, 3.229, 6.125], [6.476, 8.652, 13.209], [8.094, 2.93, 10.962], [2.325, 1.642, 6.226], [10.113, 4.396, 14.979], [7.65, 1.052, 6.235], [0.528, 1.576, 11.32], [9.894, 7.629, 8.74], [3.498, 1.09, 12.954], [5.708, 5.776, 7.193], [1.197, 8.036, 6.465], [4.152, 3.075, 17.618], [0.794, 8.129, 8.062], [0.125, 5.529, 6.91], [5.715, 8.116, 10.562], [8.999, 10.402, 8.49], [2.305, 1.253, 7.829], [4.445, 9.684, 14.564], [0.942, 1.291, 5.483], [7.701, 0.554, 7.787], [5.988, 5.991, 8.781], [3.509, 1.893, 8.736], [6.574, 0.037, 11.415], [3.657, 1.394, 15.665], [4.103, 6.062, 12.472], [0.524, 9.231, 5.612], [6.698, 8.95, 11.559], [3.704, 2.103, 11.64], [0.268, 3.939, 12.609], [8.339, 3.732, 8.558], [3.702, 4.265, 16.592], [3.242, 3.494, 8.745], [4.696, 9.592, 7.302], [5.389, 7.23, 6.532], [7.774, 2.646, 6.182], [4.857, 0.524, 6.6], [4.173, 8.086, 7.209], [0.181, 9.76, 12.301], [3.883, 7.493, 8.703], [3.593, 0.827, 5.617], [8.855, 3.999, 10.039], [1.066, 1.782, 14.282], [8.985, 6.8, 11.319], [1.544, 5.079, 7.57], [6.196, 0.616, 5.702], [5.938, 1.234, 14.212], [9.254, 6.269, 12.877], [10.165, 7.3, 10.32], [0.556, 6.672, 5.844], [9.255, 0.234, 10.047], [4.038, 7.669, 12.931], [10.387, 0.167, 5.97], [2.803, 8.039, 6.348], [2.924, 4.26, 7.34], [9.872, 0.457, 11.535], [10.269, 0.291, 7.58], [4.949, 2.817, 21.228], [8.385, 1.014, 21.736], [6.012, 4.558, 22.787], [2.878, 1.377, 19.876], [1.737, 6.305, 23.764], [5.056, 6.275, 21.149], [7.933, 3.544, 13.698], [1.557, 6.546, 19.943], [4.685, 6.312, 18.977], [6.053, 2.994, 18.456], [6.436, 1.048, 18.833], [8.316, 8.082, 21.859], [9.422, 1.056, 23.541], [8.174, 3.015, 18.135], [6.454, 2.72, 16.43], [6.01, 1.058, 22.794], [8.208, 2.806, 23.888], [3.067, 8.056, 23.725], [6.9, 6.31, 22.168], [3.972, 10.135, 18.0], [8.781, 0.901, 12.632], [1.737, 9.802, 23.767], [3.921, 8.098, 21.858], [6.901, 2.807, 22.169], [1.548, 3.076, 19.938], [8.206, 6.3, 23.884], [7.916, 6.207, 20.19], [0.085, 7.831, 20.175], [5.956, 7.778, 18.581], [3.303, 7.657, 19.84], [9.424, 4.556, 23.529], [1.234, 0.379, 16.734], [8.433, 3.651, 16.215], [3.063, 1.054, 23.715], [10.486, 2.798, 22.825], [3.71, 5.745, 17.265], [6.9, 9.808, 22.172], [8.459, 4.459, 21.799], [2.515, 6.412, 21.91], [8.206, 9.802, 23.894], [10.485, 6.304, 22.828], [10.484, 9.802, 22.837], [6.01, 8.058, 22.796], [0.697, 4.551, 24.601], [3.998, 4.524, 21.87], [3.823, 1.07, 21.708], [7.054, 1.893, 12.249], [8.922, 4.339, 19.715], [2.841, 1.212, 17.588], [5.471, 7.3, 15.159], [9.422, 8.056, 23.537], [8.692, 7.983, 19.796], [3.065, 4.558, 23.713], [8.902, 7.773, 17.76], [1.718, 2.821, 18.085], [2.708, 9.773, 21.942], [9.308, 5.057, 17.667], [3.049, 4.768, 19.986], [0.79, 10.263, 14.1], [5.069, 9.804, 20.917], [0.697, 1.056, 24.61], [8.43, 1.212, 19.633], [10.188, 6.995, 15.583], [2.228, 4.134, 15.821], [6.034, 4.895, 18.79], [1.736, 2.803, 23.762], [0.696, 8.05, 24.609], [7.614, 9.713, 20.078], [5.614, 9.708, 18.838], [10.025, 2.491, 19.954], [9.285, 0.237, 18.134], [2.498, 2.872, 21.891], [2.045, 6.722, 15.028], [2.476, 3.194, 11.51], [7.334, 2.943, 20.236], [10.122, 6.565, 17.268], [1.91, 8.811, 14.538], [1.231, 6.626, 17.893], [10.292, 2.582, 16.606], [8.471, 1.547, 15.651], [4.734, 4.398, 15.345], [9.319, 4.538, 13.334], [2.834, 5.499, 13.241], [0.363, 4.883, 20.089], [9.988, 0.733, 16.638], [5.884, 5.548, 14.762], [8.101, 8.143, 11.423], [5.196, 2.658, 11.836], [9.745, 9.921, 15.354], [7.444, 5.478, 15.542], [0.89, 3.12, 15.323], [8.09, 8.196, 15.531], [5.593, 5.555, 13.041], [6.675, 9.999, 16.515], [6.79, 1.079, 15.81]]}, "structure_after_r2SCAN": {"cell_angstrom": [10.5, 10.5, 30.0], "elements": "O O Si O Si Si Si O O O O Si O O O O O O O Si O Si O Si O Si Si O O Si O Si O O O O O Si O O Si O Si Si O O Si O O O O Si Si O O O Si O Si O O O O O O O O Si O Si Si O O O O O Hf O O Hf Hf Hf O O Hf O O O O O Hf O O Hf Hf Hf Hf O O O O O Hf O Hf O O O Hf O O O O O O O Hf Hf Hf Hf Hf O Hf Hf O O O O O O Hf O O Hf O O O Hf O O Hf O O O Pr O O Ge O O O O O Ge O O Ge Ge O O O O Ge Pr O O Ge", "tags": "10101110010010010110101010010010010000111011101000000100111001110110001011212111111121122221121212111121122121122222111111212111111121111221111111111111111111111111111", "positions_angstrom": [[3.525, 1.321, 10.231], [4.858, 1.587, 7.858], [4.964, 6.869, 9.742], [4.294, 5.002, 6.936], [0.751, 3.202, 11.335], [4.011, 0.838, 14.262], [4.718, 8.399, 13.809], [9.667, 4.363, 6.341], [8.791, 8.791, 8.484], [-0.129, 4.021, 10.214], [9.619, 6.216, 8.004], [8.195, 3.984, 6.962], [4.09, 5.967, 10.77], [8.882, 0.385, 5.39], [7.023, 5.058, 6.605], [8.207, 5.633, 10.454], [2.601, 3.229, 6.125], [6.239, 8.656, 13.226], [7.968, 3.145, 11.063], [2.325, 1.642, 6.226], [9.844, 4.49, 14.944], [7.65, 1.052, 6.235], [0.457, 1.64, 11.189], [9.894, 7.629, 8.74], [3.264, 1.245, 12.9], [5.708, 5.776, 7.193], [1.197, 8.036, 6.465], [3.683, 3.128, 17.534], [0.794, 8.129, 8.062], [0.125, 5.529, 6.91], [5.721, 8.065, 10.557], [8.999, 10.402, 8.49], [2.305, 1.253, 7.829], [4.107, 9.734, 14.38], [0.942, 1.291, 5.483], [7.701, 0.554, 7.787], [5.988, 5.991, 8.781], [3.509, 1.893, 8.736], [6.476, 0.046, 11.462], [3.4, 1.356, 15.64], [3.832, 6.142, 12.359], [0.524, 9.231, 5.612], [6.603, 8.957, 11.592], [3.582, 2.208, 11.6], [0.122, 3.79, 12.726], [8.339, 3.732, 8.558], [3.288, 4.304, 16.481], [3.242, 3.494, 8.745], [4.696, 9.592, 7.302], [5.389, 7.23, 6.532], [7.774, 2.646, 6.182], [4.857, 0.524, 6.6], [4.173, 8.086, 7.209], [0.082, 9.84, 12.327], [3.883, 7.493, 8.703], [3.593, 0.827, 5.617], [8.728, 4.133, 10.047], [0.828, 1.708, 14.247], [8.881, 6.854, 11.276], [1.544, 5.079, 7.57], [6.196, 0.616, 5.702], [5.654, 1.248, 14.16], [9.16, 6.177, 12.765], [10.107, 7.352, 10.336], [0.556, 6.672, 5.844], [9.18, 0.254, 10.048], [3.842, 7.777, 12.645], [10.387, 0.167, 5.97], [2.803, 8.039, 6.348], [2.924, 4.26, 7.34], [9.82, 0.53, 11.521], [10.269, 0.291, 7.58], [4.434, 2.926, 21.064], [7.851, 1.125, 21.596], [5.48, 4.664, 22.636], [2.392, 1.465, 19.733], [1.205, 6.41, 23.613], [4.527, 6.377, 21.003], [7.737, 3.511, 13.759], [1.031, 6.64, 19.795], [4.172, 6.409, 18.839], [5.59, 3.102, 18.347], [5.909, 1.166, 18.777], [7.779, 8.182, 21.715], [8.89, 1.162, 23.391], [7.726, 3.048, 18.027], [6.012, 2.808, 16.333], [5.478, 1.164, 22.643], [7.676, 2.912, 23.737], [2.535, 8.162, 23.574], [6.368, 6.416, 22.018], [3.426, 10.121, 17.962], [8.706, 1.04, 12.571], [1.205, 9.908, 23.616], [3.393, 8.215, 21.697], [6.369, 2.913, 22.018], [1.054, 3.164, 19.781], [7.674, 6.406, 23.733], [7.41, 6.294, 20.062], [-0.448, 7.911, 20.01], [5.485, 7.85, 18.52], [2.774, 7.74, 19.689], [8.892, 4.662, 23.378], [0.801, 0.379, 16.599], [8.038, 3.674, 16.093], [2.531, 1.16, 23.564], [9.954, 2.904, 22.674], [3.206, 5.803, 17.111], [6.368, 9.914, 22.021], [7.935, 4.559, 21.662], [1.982, 6.507, 21.762], [7.674, 9.908, 23.744], [9.953, 6.41, 22.677], [9.952, 9.908, 22.686], [5.478, 8.164, 22.645], [0.165, 4.657, 24.451], [3.464, 4.627, 21.721], [3.325, 1.155, 21.568], [6.927, 1.934, 12.249], [8.438, 4.426, 19.595], [2.399, 1.245, 17.503], [5.044, 7.358, 15.063], [8.89, 8.162, 23.386], [8.153, 8.078, 19.654], [2.533, 4.664, 23.563], [8.364, 7.816, 17.635], [1.206, 2.835, 17.933], [2.161, 9.88, 21.792], [8.827, 5.102, 17.552], [2.542, 4.863, 19.825], [0.53, 10.189, 14.219], [4.543, 9.905, 20.796], [0.165, 1.162, 24.46], [7.948, 1.307, 19.5], [9.654, 7.05, 15.454], [1.873, 4.089, 15.671], [5.522, 4.999, 18.667], [1.204, 2.909, 23.611], [0.164, 8.156, 24.458], [7.095, 9.81, 19.947], [5.156, 9.796, 18.631], [9.542, 2.575, 19.85], [8.873, 0.274, 18.082], [1.981, 2.969, 21.744], [1.501, 6.576, 15.017], [2.368, 3.315, 11.459], [6.848, 3.063, 20.105], [9.59, 6.629, 17.139], [1.634, 8.708, 14.616], [0.713, 6.664, 17.737], [9.839, 2.567, 16.406], [7.992, 1.486, 15.666], [4.358, 4.442, 15.275], [9.121, 4.483, 13.272], [2.552, 5.668, 13.164], [-0.133, 4.968, 19.968], [9.53, 0.722, 16.544], [5.483, 5.613, 14.707], [8.051, 8.209, 11.562], [5.09, 2.715, 11.808], [9.322, 9.89, 15.28], [7.049, 5.548, 15.46], [0.521, 3.092, 15.19], [7.602, 8.232, 15.411], [5.287, 5.597, 12.986], [6.136, 10.049, 16.575], [6.302, 1.124, 15.838]]}, "notes_on_the_results": {"known_limit": "Where our DFT code holds a lanthanide's 4f shell in the core, it uses pslibrary's PAW files with an added f projector. That projector was set by agreement with VASP, so a repeat in VASP isn't wholly independent. "}, "run_times": ["melt and quench of 2 cells with the learned potential PET-MAD, 64 runs (167 atoms): 2,354 to 7,652 s each on 4 vCPUs (AMD EPYC, Intel Xeon).", "r²SCAN relaxation in our DFT code, 128 runs (167 atoms): 115 to 1,089 s each on 16 vCPUs (AMD EPYC, Intel Xeon).", "HSE06 single point in our DFT code, 4 runs (167 atoms): 449 to 905 s each on 16 vCPUs (AMD EPYC, Intel Xeon)."]}